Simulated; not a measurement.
{"formula": "Ac2AlVO6", "space_group": "C2/m", "property": "refractive index and optical absorption", "method": {"name": "r²SCAN+U by independent particles, moved to HSE06's gap, without excitons, local fields, phonons or spin–orbit coupling", "program": "dft", "known_error": "We have no test on magnets, and in our tests on 54 other crystals with direct gaps over 1.2 eV, it missed the refractive index measured below the gap by 3% on average."}, "notes": ["The onsets share the error of HSE06's gap. In our tests on seven magnetic oxides of Ti or V, HSE06's gap was 0.9 to 2.2 eV wider than the measured one.", "The remaining notes are on the crystal's structure and ground state.", "In our tests on oxides, the gap in r²SCAN with a U missed measured ones by 0.5 eV on average, and was about as often too wide as too narrow.", "r²SCAN+U can choose the wrong magnetic order, or give one to a crystal that really has none."], "caution": "Some of these results are doubtful; see the notes after them.", "structure": {"cell": {"a": 9.674, "b": 5.503, "c": 5.508, "beta": 124.71}, "sites": [["Al", "2a", 0, 0, 0], ["Ac", "4i", 0.25, 0, 0.7501], ["V", "2d", 0, 0.5, 0.5], ["O", "4i", 0.2401, 0, 0.2549], ["O", "8j", 0.0074, 0.2454, 0.762]], "relaxed_in": "r²SCAN+U (U = 1 eV on V)", "starting_structure": "a calculated one from the Alexandria database"}, "values": {"refractive_index_at_long_wavelengths": 2.05, "electronic_permittivity": 4.22, "refractive_index_at_589_nm": 2.09, "refractive_index_at_589_nm_by_polarisation": {"perpendicular to the bc plane": 2.05, "along b": 2.11, "along c": 2.11}, "birefringence_at_long_wavelengths": 0.055, "birefringence_at_589_nm": 0.062, "abbe_number": null, "onset_of_direct_absorption_at_1_per_μm_eV": 4.67, "onset_above_band_gap_eV": 1.98, "onset_of_direct_absorption_at_10_per_μm_eV": 5.24, "direct_absorption_at_589_nm_per_μm": 0, "efficiency_of_an_ideal_solar_cell_0.5_μm_thick_by_direct_absorption_percent": 0.3}, "ground_state": {"method": "r²SCAN+U", "program": "dft", "energy_above_hull_meV_per_atom": 2, "magnetic_order": "antiferromagnetic"}, "notes_on_the_results": {"notes": ["Every transition is moved up by 1.44 eV, which makes the least direct gap 2.69 eV, as in HSE06. That is also its band gap.", "The transition across r²SCAN+U's least direct gap is forbidden or nearly so: its Kane energy 2|p|²/m is under 0.01 eV. No transition at that point up to 3.0 eV higher has a mean Kane energy of 1 eV.", "Direct absorption that is under 1 per μm, but can still matter in a thick piece, begins at the least direct gap of 2.69 eV.", "Some polarisation reaches 1 per μm at 4.66 eV, and at 4.83 eV all of them do, a spread of 0.17 eV. The first polarisation lies along b and the last nearly perpendicular to the bc plane, 90° apart.", "Up to 10 eV, the mean ε₂, smoothed by 0.1 eV, has peaks of 1.5 at 5.3 eV, 1.2 at 6.1 eV and 6.5 at 9.7 eV.", "The mean index rises by 0.0247 from 656 to 486 nm, for an Abbe number of 44.1, which doesn't count, since the crystal absorbs at or near those wavelengths.", "Sunlight (AM1.5G) offers 4.1 mA/cm² above the band gap of 2.69 eV, of which a film 500 nm thick on a mirror, with no reflection at its front, absorbs 0.1. With only the radiative loss of a perfect absorber with that gap, a film's efficiency would be 0.3%. That is as uncertain as the absorption near the edge.", "The shift exceeds the gap that it corrects, so the strength of the absorption near the edge is uncertain. Where that absorption is strong, the index is uncertain too, even at long wavelengths. In a magnet one shift for all transitions is crude, and those within an ion's own shell, which colour many such crystals, are missing."]}, "run_times": {"this_property": ["HSE06 single point (20 atoms, 32 k-points, spin-polarised): 80 s on 16 vCPUs (Intel Xeon).", "r²SCAN+U single point with independent-particle optics, 2 runs (20 atoms, 150 k-points, spin-polarised): 89 s (1 k-point for the optics, 84 empty bands) and 30 min (113 empty bands, k·p interpolation between the k-points) on 16 vCPUs (Intel Xeon).", "Together these used 8.7 vCPU-hours."]}}